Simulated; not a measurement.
{"formula": "TiCu9In2", "space_group": "R-3m", "property": "electric field gradients and quadrupole couplings", "method": {"name": "r²SCAN", "program": "dft", "known_error": "In our tests on 74 crystals, none a known magnet or with a U, 83 quadrupole couplings lay typically 10% from the measured ones, but small ones can be far off, and in four salts with nearly degenerate d orbitals Fe's Mössbauer splittings were mostly 1.6 to 3 times too large."}, "notes": ["The gradients are for atoms at rest. Vzz is the tensor's principal value of largest size. A coupling is the size of eQVzz/h, for the isotope's tabulated quadrupole moment Q (Stone, IAEA, INDC(NDS)-0833, 2021). A site's number counts its element's sites in the structure's order.", "Spin–orbit coupling is left out, which can move the gradients at and beside In. In our tests it moved some heavy elements' by next to nothing, and Bi's in Bi₂Se₃ by over half.", "The gradients are those of the magnetic state, whose order, uneven filling of the orbitals or slight distortion can give a site a gradient or an asymmetry that the structure's symmetry forbids. Where it makes a site's atoms differ, the largest is given. An NQR line leaves out the hyperfine field of that order, which would split it.", "The remaining notes are on the crystal's structure and ground state.", "r²SCAN can give a metal moments that are too large, or that the real one lacks, and can choose the wrong order."], "caution": "Some of these results are doubtful; see the notes after them.", "structure": {"cell": {"a": 4.885, "c": 24.05}, "sites": [["Ti", "3a", 0, 0, 0], ["Cu", "3b", 0, 0, 0.5], ["Cu", "6c", 0, 0, 0.3336], ["Cu", "18h", 0.1653, 0.8347, 0.2506], ["In", "6c", 0, 0, 0.1374]], "relaxed_in": "r²SCAN", "starting_structure": "a calculated one from the Alexandria database"}, "values": {"sites": {"Ti": {"Vzz_1e21_V_per_m2": 1.68, "asymmetry": 0.31, "isotope": "49Ti", "quadrupole_coupling_size_MHz": 10.0, "highest_NQR_line_MHz": 2.12}, "Cu1": {"Vzz_1e21_V_per_m2": -5.51, "asymmetry": 0.02, "Vzz_axis": "along c", "isotope": "63Cu", "quadrupole_coupling_size_MHz": 29.3, "highest_NQR_line_MHz": 14.7}, "Cu2": {"Vzz_1e21_V_per_m2": -4.41, "asymmetry": 0.03, "Vzz_axis": "along c", "isotope": "63Cu", "quadrupole_coupling_size_MHz": 23.4, "highest_NQR_line_MHz": 11.7}, "Cu3": {"Vzz_1e21_V_per_m2": -4.77, "asymmetry": 0.28, "isotope": "63Cu", "quadrupole_coupling_size_MHz": 25.4, "highest_NQR_line_MHz": 12.9}, "In": {"Vzz_1e21_V_per_m2": 1.06, "asymmetry": 0.08, "isotope": "115In", "quadrupole_coupling_size_MHz": 19.7, "highest_NQR_line_MHz": 3.29}}}, "ground_state": {"method": "r²SCAN", "program": "dft", "energy_above_hull_meV_per_atom": 77, "magnetic_order": "antiferromagnetic"}, "notes_on_the_results": {"notes": ["By Löwdin's projections, Cu1's d orbitals hold 9.78 electrons, and dxy + dx²−y² − (dxz + dyz)/2 − dz² is −0.01, with z along the axis of Vzz; Cu2's d orbitals hold 9.75 electrons, and dxy + dx²−y² − (dxz + dyz)/2 − dz² is −0.01, with z along the axis of Vzz; Cu3's d orbitals hold 9.77 electrons, and dxy + dx²−y² − (dxz + dyz)/2 − dz² is 0.00, with z along the axis of Vzz. These counts move charge from anions to cations, so they compare only between sites with like neighbours, and to about 0.03 electron. A positive imbalance makes Vzz more positive, but uneven p orbitals, which aren't counted, often outweigh it.", "At Ti and In, a coarser mesh of k-points may change the gradient by up to a quarter, or by 0.04 × 10²¹ V/m² where it is small."]}, "run_times": {"this_property": ["r²SCAN single point with electric field gradients, 2 runs (24 atoms, spin-polarised): 2.3 min (616 k-points) and 3.5 min (250 k-points) on 16 vCPUs.", "r²SCAN single point (24 atoms, 250 k-points, spin-polarised): 2.1 min on 16 vCPUs (Intel Xeon).", "Together these used 2.1 vCPU-hours."]}}